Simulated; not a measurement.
{"formula": "Bi2SbSe4", "space_group": "C2/m", "property": "Mössbauer parameters", "of": {"nucleus": "121Sb"}, "method": {"name": "r²SCAN+rVV10", "program": "dft", "known_error": "In our tests its isomer shifts missed 16 measured ones by 0.5 mm/s on average, and its quadrupole couplings missed 83 measured ones of various elements, three of them Sb's, by 10% in the median."}, "notes": ["The parameters are for atoms at rest. Velocities are for the γ ray of 37.13 keV. The coupling is eQVzz, for the ground level's tabulated quadrupole moment Q of −543 mb (Stone, IAEA, INDC(NDS)-0833, 2021).", "The isomer shift is against InSb, from the density at the nucleus by a straight line that is fitted to the measured shifts of 16 sites. In our tests that line put InSb itself at +0.47 mm/s, and not at zero. How well it ranks similar crystals hasn't been tested.", "Spin–orbit coupling is left out, which can move the gradients at and beside Bi and Sb. In our tests it moved some heavy elements' by next to nothing, and Bi's in Bi₂Se₃ by over half."], "structure": {"cell": {"a": 15.426, "b": 4.018, "c": 7.391, "beta": 113.3}, "sites": [["Bi", "4i", 0.2676, 0, 0.2806], ["Sb", "2a", 0, 0, 0], ["Se", "4i", 0.1246, 0, 0.4493], ["Se", "4i", 0.3749, 0, 0.0246]], "relaxed_in": "r²SCAN+rVV10", "starting_structure": "a calculated one from the Alexandria database"}, "values": {"sites": {"Sb": {"isomer_shift_mm_per_s": -6.7, "quadrupole_coupling_mm_per_s": 11.26, "Vzz_1e21_V_per_m2": -25.7, "asymmetry": 0.03, "Vzz_axis": "at 81° to its shortest bond (to Se)"}}}, "ground_state": {"method": "r²SCAN+rVV10", "program": "dft", "energy_above_hull_meV_per_atom": 129, "magnetic_order": "none"}, "notes_on_the_results": {"notes": ["By Löwdin's projections, Sb's valence shell holds 1.92 s and 2.59 p electrons, of which the p orbital along the axis of Vzz holds 1.04 electrons, and the two across it 0.77 each on average. These counts move charge from anions to cations, so they compare only between sites with like neighbours, and to about 0.03 electron. In our tests such counts followed large changes of a gradient, but not always those of about 10%. In a few test crystals an s electron was worth about −19 mm/s of shift, and a p electron +1.", "The remaining notes are on the crystal's structure and ground state.", "Spin–orbit coupling takes the ground state's density of states at the Fermi level from 0.28 to 0.36 per eV per atom."]}, "run_times": {"this_property": ["r²SCAN+rVV10 single point with electric field gradients, 2 runs (7 atoms): 20 s (1,024 k-points) and 35 s (2,000 k-points) on 16 vCPUs (AMD EPYC).", "r²SCAN+rVV10 single point (7 atoms, 432 k-points): 17 s on 16 vCPUs (AMD EPYC).", "Together these used 19 vCPU-minutes."]}}